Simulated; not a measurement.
{"formula": "Hf2Zr", "space_group": "I4/mmm", "property": "electric field gradients and quadrupole couplings", "method": {"name": "r²SCAN", "program": "dft", "known_error": "In our tests on 74 crystals, 83 quadrupole couplings of various elements lay typically 10% from the measured ones, and within 25% four times in five, though small ones can be far off."}, "notes": ["The gradients are for atoms at rest. Vzz is the tensor's principal value of largest size. A coupling is the size of eQVzz/h, for the isotope's tabulated quadrupole moment Q (Stone, IAEA, INDC(NDS)-0833, 2021).", "Spin–orbit coupling is left out, which can move the gradients at and beside Hf. In our tests it moved some heavy elements' by next to nothing, and Bi's in Bi₂Se₃ by over half."], "caution": "Some of these results are doubtful; see the notes after them.", "structure": {"cell": {"a": 3.173, "c": 13.548}, "sites": [["Hf", "4e", 0, 0, 0.3303], ["Zr", "2a", 0, 0, 0]], "relaxed_in": "r²SCAN", "starting_structure": "a calculated one from the Alexandria database"}, "values": {"sites": {"Hf": {"Vzz_1e21_V_per_m2": 1.91, "asymmetry": 0.0, "Vzz_axis": "along c", "isotope": "177Hf", "quadrupole_coupling_size_MHz": 155, "highest_NQR_line_MHz": 33.3}, "Zr": {"Vzz_1e21_V_per_m2": -1.9, "asymmetry": 0.0, "isotope": "91Zr", "quadrupole_coupling_size_MHz": 8.1, "highest_NQR_line_MHz": 2.43}}}, "ground_state": {"method": "r²SCAN", "program": "dft", "energy_above_hull_meV_per_atom": 93, "magnetic_order": "none"}, "notes_on_the_results": {"notes": ["At Zr, a coarser mesh of k-points may change the gradient by up to a quarter, or by 0.04 × 10²¹ V/m² where it is small.", "The remaining notes are on the crystal's structure and ground state.", "Another structure of this formula, one from Alexandria in space group Cmcm, lies 74 meV per atom below the crystal."]}, "run_times": {"this_property": ["r²SCAN single point with electric field gradients (3 atoms, 15,552 k-points): 7 s on 16 vCPUs (AMD EPYC).", "r²SCAN single point with electric field gradients (3 atoms, 6,561 k-points): 37 s on 4 vCPUs (Intel Xeon).", "Together these used 4.3 vCPU-minutes."]}}